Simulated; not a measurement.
{"formula": "Mg5ZnSn", "space_group": "P4/mmm", "property": "Mössbauer parameters", "of": {"nucleus": "119Sn"}, "method": {"name": "r²SCAN", "program": "dft", "known_error": "In our tests its isomer shifts missed 27 measured ones by 0.12 mm/s on average, and its splittings were typically a quarter off, and too large for tin(II)."}, "notes": ["The parameters are for atoms at rest. Velocities are for the γ ray of 23.87 keV. The splitting has the sign of eQVzz, for the excited level's tabulated quadrupole moment Q of −132 mb (Stone, IAEA, INDC(NDS)-0833, 2021).", "The isomer shift is against CaSnO₃ or SnO₂, from the density at the nucleus by a straight line that is fitted to the measured shifts of 27 sites. How well it ranks similar crystals hasn't been tested.", "Spin–orbit coupling is left out, which can move the gradients at and beside Sn. In our tests it moved some heavy elements' by next to nothing, and Bi's in Bi₂Se₃ by over half."], "values": {"sites": {"Sn": {"isomer_shift_mm_per_s": 1.94, "quadrupole_splitting_mm_per_s": 0.27, "Vzz_1e21_V_per_m2": -3.29, "asymmetry": 0, "Vzz_axis": "along c"}}}, "structure": {"cell": {"a": 4.619, "c": 7.133}, "sites": [["Mg", "1a", 0, 0, 0], ["Mg", "4i", 0, 0.5, 0.2921], ["Zn", "1b", 0, 0, 0.5], ["Sn", "1c", 0.5, 0.5, 0]], "relaxed_in": "r²SCAN", "starting_structure": "a calculated one from the Alexandria database"}, "ground_state": {"method": "r²SCAN", "program": "dft", "energy_above_hull_meV_per_atom": 56, "magnetic_order": "none"}, "notes_on_the_results": {"notes": ["By Löwdin's projections, Sn's valence shell holds 1.80 s and 4.40 p electrons, of which the p orbital along the axis of Vzz holds 1.49 electrons, and the two across it 1.46 each on average. These counts move charge from anions to cations, so they compare only between sites with like neighbours, and to about 0.03 electron. In our tests an imbalance of under 0.2 electron followed the gradient poorly. In a few test crystals an s electron was worth about +3.6 mm/s of shift, and a p electron −0.4."]}, "run_times": {"this_property": ["r²SCAN single point with electric field gradients (7 atoms, 2,592 k-points): 9 s on 16 vCPUs (AMD EPYC).", "r²SCAN single point with electric field gradients (7 atoms, 1,210 k-points): 16 s on 4 vCPUs (AMD EPYC).", "r²SCAN single point (7 atoms, 576 k-points): 16 s on 4 vCPUs (AMD EPYC).", "Together these used 4.5 vCPU-minutes."]}}